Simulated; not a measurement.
{"formula": "K2IBr", "space_group": "R-3m", "property": "electric field gradients and quadrupole couplings", "method": {"name": "r²SCAN+rVV10", "program": "dft", "known_error": "In our tests on 74 crystals, 83 quadrupole couplings of various elements lay typically 10% from the measured ones, and within 25% four times in five, though small ones can be far off."}, "notes": ["The gradients are for atoms at rest. Vzz is the tensor's principal value of largest size. A coupling is the size of eQVzz/h, for the isotope's tabulated quadrupole moment Q (Stone, IAEA, INDC(NDS)-0833, 2021).", "Spin–orbit coupling is left out, which can move the gradients at and beside I. In our tests it moved some heavy elements' by next to nothing, and Bi's in Bi₂Se₃ by over half.", "The remaining notes are on the crystal's structure and ground state.", "The gap of a halide in r²SCAN+rVV10 is typically 25 to 35% too narrow, by our tests.", "With spin–orbit coupling a gap in r²SCAN+rVV10 is usually too narrow, so it needn't be nearer the real one than the gap without."], "structure": {"cell": {"a": 4.785, "c": 23.492}, "sites": [["K", "6c", 0, 0, 0.2439], ["I", "3a", 0, 0, 0], ["Br", "3b", 0, 0, 0.5]], "relaxed_in": "r²SCAN+rVV10", "starting_structure": "a calculated one from the Alexandria database"}, "values": {"sites": {"K": {"Vzz_1e21_V_per_m2": 0.041, "asymmetry": 0.0, "isotope": "39K", "quadrupole_coupling_size_MHz": 0.06, "highest_NQR_line_MHz": 0.03}, "I": {"Vzz_1e21_V_per_m2": 3.29, "asymmetry": 0.0, "isotope": "127I", "quadrupole_coupling_size_MHz": 54.8, "highest_NQR_line_MHz": 16.4}, "Br": {"Vzz_1e21_V_per_m2": -1.76, "asymmetry": 0.0, "Vzz_axis": "along c", "isotope": "79Br", "quadrupole_coupling_size_MHz": 13.2, "highest_NQR_line_MHz": 6.59}}}, "ground_state": {"method": "r²SCAN+rVV10", "program": "dft", "energy_above_hull_meV_per_atom": 6, "magnetic_order": "none"}, "notes_on_the_results": {"notes": ["By Löwdin's projections, Br's p orbital along the axis of Vzz holds 1.94 electrons, and the two across it 1.93 each on average. These counts move charge from anions to cations, so they compare only between sites with like neighbours, and to about 0.03 electron. In our tests an imbalance of under 0.2 electron followed the gradient poorly."]}, "run_times": {"this_property": ["r²SCAN+rVV10 single point with electric field gradients (4 atoms, 256 k-points): 12 s on 4 vCPUs (Intel Xeon).", "r²SCAN+rVV10 single point (4 atoms, 256 k-points): 17 s on 4 vCPUs (Intel Xeon).", "Together these used 1.9 vCPU-minutes."]}}